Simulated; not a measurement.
{"formula": "NaTlAu2Te2", "space_group": "P-3m1", "property": "Mössbauer parameters", "of": {"nucleus": "197Au"}, "method": {"name": "r²SCAN+rVV10", "program": "dft", "known_error": "Those of linear gold(I) were 11 to 38% too small, and those of square-planar gold(III) up to 1.9 mm/s off, most of all where the measured one is near zero."}, "notes": ["Spin–orbit coupling is left out, which can move the gradients at and beside Tl, Au and Te. In our tests it moved some heavy elements' by next to nothing, and Bi's in Bi₂Se₃ by over half."], "caution": "The crystal's structure or ground state is in some doubt; see the notes after the results.", "values": {"sites": {"Au": {"isomer_shift_mm_per_s": null, "quadrupole_splitting_mm_per_s": 3.65, "Vzz_1e21_V_per_m2": 34.4, "asymmetry": 0, "Vzz_axis": "along c"}}}, "structure": {"cell": {"a": 4.666, "c": 8.741}, "sites": [["Na", "1a", 0, 0, 0], ["Tl", "1b", 0, 0, 0.5], ["Au", "2d", "1/3", "2/3", 0.2261], ["Te", "2d", "1/3", "2/3", 0.764]], "relaxed_in": "r²SCAN+rVV10", "starting_structure": "a calculated one from the Open Quantum Materials Database"}, "ground_state": {"method": "r²SCAN+rVV10", "program": "dft", "energy_above_hull_meV_per_atom": 23, "magnetic_order": "none"}, "notes_on_the_results": {"notes": ["The parameters are for atoms at rest. Velocities are for the γ ray of 77.3 keV. The splitting has the sign of eQVzz, for the ground level's tabulated quadrupole moment Q of +547 mb (Stone, IAEA, INDC(NDS)-0833, 2021).", "At Au the isomer shift comes out as +1.33 mm/s.", "By Löwdin's projections in the DFT code, Au's d orbitals hold 9.78 electrons, and dxy + dx²−y² − (dxz + dyz)/2 − dz² is −0.05, with z along the axis of Vzz. These counts move charge from anions to cations, so they compare only between sites with like neighbours, and to about 0.03 electron. A positive imbalance makes Vzz more positive, but uneven p orbitals, which aren't counted, often outweigh it.", "The isomer shift is against a source in Pt, from the density at the nucleus by a straight line that is fitted to the measured shifts of 12 sites. It misses those by nearly a fifth of their range, so the shift isn't given as a value.", "The remaining notes are on the crystal's structure and ground state.", "The ground state's bands, in r²SCAN+rVV10, touch or overlap only slightly, and that functional can close a real gap."]}, "run_times": {"this_property": ["r²SCAN+rVV10 single point with electric field gradients (6 atoms, 3,000 k-points): 2.0 min on 4 vCPUs (Intel Xeon).", "r²SCAN+rVV10 single point with electric field gradients on a coarser k-mesh as a check (6 atoms, 1,536 k-points): 67 s on 4 vCPUs (Intel Xeon).", "r²SCAN+rVV10 single point (6 atoms, 648 k-points): 35 s on 4 vCPUs (Intel Xeon).", "Together these used 15 vCPU-minutes."]}}